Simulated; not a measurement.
{"formula": "Cs2PuCl6", "space_group": "P-3m1", "property": "dielectric response", "method": {"name": "r²SCAN+rVV10 finite displacements for the vibrations and the Born charges, by forces and Berry phases, and HSE06 perturbation theory for the electronic permittivity, at 0 K, in its magnetic order and averaged over that order's domains", "program": "dft", "known_error": "In our tests of this method on magnetic insulators in which HSE06 gave a value, most of them with a U, the electronic permittivity was typically 5% from the measured one (12 crystals, whose mean errors reached 10%), and the static one typically 7% (15, many measured at room temperature, whose mean errors reached 21%)."}, "notes": ["Perturbation theory here doesn't take r²SCAN with spin, so the electronic permittivity is HSE06's, on the same structure.", "The indices and the reflectance, at normal incidence, hold well below the gap and above the vibrations, and the polarisability is by Clausius and Mossotti's relation. A single permittivity is a mean over directions, and the single index and the reflectance follow from the mean electronic permittivity. The principal indices are listed lowest first, and the birefringence is their spread.", "Tensors have x along a and y in the plane of a and b, and a Born tensor is that of the atom at its site's listed position, with a row for each direction of the field.", "The listed frequencies are harmonic, at Γ and transverse, with each degenerate set given once. Stability away from Γ wasn't calculated.", "The values leave out spin–orbit coupling.", "The remaining notes are on the crystal's structure and ground state.", "A partly filled 5f shell has several states in r²SCAN, and a calculation can end in one that is up to 0.1 eV per atom above the lowest, with another gap and another ranking of the magnetic orders.", "r²SCAN puts the filled 5f levels of plutonium too high and the empty ones too low, so the real gap may be much wider than r²SCAN's, as it was by 1.5 to 2 eV in our tests of three dioxides.", "r²SCAN+rVV10 can choose the wrong magnetic order, or give one to a crystal that really has none."], "caution": "Some of these results are doubtful; see the notes after them.", "values": {"static_permittivity": 6.06, "electronic_permittivity": 2.95, "ionic_permittivity": 3.11, "refractive_index": 1.72, "principal_refractive_indices": [1.688, 1.732, 1.732], "birefringence": 0.044, "reflectance_below_the_gap": 0.07, "electronic_polarisability_Å3_per_formula_unit": 26.6, "static_permittivity_tensor": [[6.44, 0, 0], [0, 6.44, 0], [0, 0, 5.3]], "electronic_permittivity_tensor": [[3.0, 0, 0], [0, 3.0, 0], [0, 0, 2.85]], "born_charges_e": [{"site": "Cs", "mean": 1.39, "tensor": [[1.42, 0, 0], [0, 1.42, 0], [0, 0, 1.34]]}, {"site": "Pu", "mean": 3.79, "tensor": [[3.99, 0, 0], [0, 3.99, 0], [0, 0, 3.39]]}, {"site": "Cl", "mean": -1.1, "tensor": [[-1.36, 0.39, 0.56], [0.39, -0.91, -0.33], [0.51, -0.3, -1.01]]}], "infrared_active_frequencies_cm-1": [60, 63, 104, 105, 116, 261, 268], "permittivity_that_each_adds": [0.34, 1.37, 0.03, 0.29, 0.4, 0.49, 0.19], "other_optical_frequencies_cm-1": [46, 52, 52, 65, 101, 117, 136, 235, 301], "highest_polar_longitudinal_frequency_cm-1": 294}, "measured": ["Measured: refractive index 1.728 (at 589 nm, middle principal value).", "Measured: refractive index 1.699 (at 589 nm, least principal value)."], "structure": {"cell": {"a": 7.413, "c": 5.943}, "sites": [["Cs", "2d", "1/3", "2/3", 0.2638], ["Pu", "1a", 0, 0, 0], ["Cl", "6i", 0.1691, 0.8309, 0.7602]], "relaxed_in": "r²SCAN+rVV10", "starting_structure": "a measured one from the Crystallography Open Database"}, "ground_state": {"method": "r²SCAN+rVV10", "program": "dft", "energy_above_hull_meV_per_atom": 0, "magnetic_order": "ferromagnetic", "kind_of_order_is_decided_in_this_method": false}, "notes_on_the_results": {"notes": ["Of the 3.11 that the ions add to the mean permittivity, 1.37 comes from the vibration at 63 cm⁻¹ (kinetic energy 63% Cs, 21% Pu and 16% Cl), 0.49 from that at 261 cm⁻¹ (79% Cl and 21% Pu) and 0.40 from that at 116 cm⁻¹ (76% Cl and 24% Pu). The lowest vibration that adds 0.1 or more is at 60 cm⁻¹ (60% Cs and 32% Pu), and adds 0.34. The polar vibrations' mean frequency, weighted by what each adds and taken over inverse squares, is 78 cm⁻¹.", "The lowest optical vibration's kinetic energy is 100% Cl, and the highest one's 100% Cl.", "Where the gap without exact exchange is narrow or closed, as it is here, HSE06's electronic permittivity can be far off.", "The structure's symmetry forbids piezoelectricity.", "For comparison, the crystal was relaxed again and calculated wholly in PBEsol, with a U of 4 eV on Pu, without dispersion forces. Its volume there is 0.9% larger. Its gap on the k-mesh is then 1.70 eV. That gives a mean electronic permittivity of 3.16 and a static one of 7.68, with the lowest vibration at 35 cm⁻¹. That relaxation, and any run in PBEsol with phonons or Berry phases, count in this record's times, but not in its values.", "The remaining notes are on the crystal's structure and ground state.", "The ground state's moments on plutonium are the spins alone, without the orbital moments that spin–orbit coupling brings. The real moments on plutonium, and their order, may be quite different, or they may vanish.", "The magnetic order is undecided, since an order that lay near or below parallel spins in rougher runs has no final run on this structure.", "A distortion to a lower symmetry strains the crystal by up to 0.6% and shifts atoms by up to 0.02 Å, which is averaged out in the structure that is given."]}, "run_times": {"this_property": ["r²SCAN+rVV10 finite-difference Γ-point phonons with their ground state (9 atoms, 96 k-points, spin-polarised): 30 min on 16 vCPUs (Intel Xeon).", "r²SCAN+rVV10 single point with Berry-phase polarisation, 17 runs (9 atoms, 175 k-points, spin-polarised): 61 s to 8.1 min each on 16 vCPUs, summing to 57 min.", "HSE06 single point (9 atoms, 30 k-points, spin-polarised): 8.6 min on 16 vCPUs (AMD EPYC).", "HSE06 DFPT permittivity and Born charges with their ground state (9 atoms, 30 k-points, spin-polarised): 18 min on 32 vCPUs (AMD EPYC).", "PBEsol+U single point, 5 runs (spin-polarised): from 17 s (18 atoms, 12 k-points, light settings) to 42 s (18 atoms, 16 k-points) on 4 vCPUs (AMD EPYC), summing to 2.6 min.", "PBEsol+U single point (18 atoms, 72 k-points, spin-polarised): 30 s on 16 vCPUs (AMD EPYC).", "PBEsol+U search for the lowest filling of the orbitals, 2 runs (18 atoms, 4 k-points, spin-polarised, light settings): 11 s to 2.3 min each on 4 vCPUs (AMD EPYC).", "PBEsol+U relaxation (18 atoms, 16 k-points, spin-polarised, 6 steps): 72 s on 16 vCPUs (AMD EPYC).", "PBEsol+U single point with band energies, 2 runs (9 atoms, 126 k-points, spin-polarised): 13 s (bands at 51 k-points) and 17 s (bands at 78 k-points) on 16 vCPUs (AMD EPYC).", "PBEsol+U single point with band energies (9 atoms, 126 k-points, bands at 15 k-points, spin-polarised): 33 s on 4 vCPUs (AMD EPYC).", "PBEsol+U DFPT Γ-point phonons, permittivity and Born charges with their ground state (9 atoms, 50 k-points, spin-polarised): 2.7 min on 16 vCPUs (AMD EPYC).", "Together these used 37 vCPU-hours."]}}